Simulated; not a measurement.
{"formula": "SrBiO3", "space_group": "R-3", "property": "relaxed structure and formation energy", "method": {"name": "r²SCAN", "program": "dft", "known_error": "On oxides and halides in our tests, it missed measured formation enthalpies by 0.07 eV per atom and volumes by 1% on average. Its competing phases and elements may have used any of our builds. Put on one zero, their energies agreed within 0.13 meV per atom in nine of ten, but about one magnetic run in fifty ended in another state."}, "notes": ["A learned potential took the relaxation's first steps, and DFT finished it. No distortion of lower symmetry was looked for, except any that an order of spins or orbitals brings, so the crystal may be unstable against one.", "The values with spin–orbit coupling rest on a further run, with no atom moved. All the others leave it out. In our tests on four compounds of Pb, formation energies lay 0.12 eV per atom below measured enthalpies on average without the coupling, and 0.03 below with it.", "The hull is built from a list of measured and predicted phases of these elements, in the same method. Most of those were relaxed by a learned potential and then loosely by DFT, which in a few left the potential's cell as it was.", "Without spin–orbit coupling, which lowers free atoms of Tl, Pb, Bi and Po, the cohesive energy is too high.", "A label such as Bi1 counts that element's sites, in the structure's order.", "The formation energy is relative to fcc Sr (ferromagnetic in r²SCAN, unlike the real metal; the moments lower that metal by about 8 meV per Sr atom), rhombohedral Bi and O₂ molecules."], "structure": {"cell": {"a": 6.104, "c": 14.571}, "sites": [["Sr", "6c", 0, 0, 0.2382], ["Bi", "3a", 0, 0, 0], ["Bi", "3b", 0, 0, 0.5], ["O", "18f", 0.0258, 0.4198, 0.7513]], "relaxed_in": "r²SCAN", "before_relaxation": {"source": "a guess, made by putting other elements into another crystal's structure, and relaxing or resizing it with learned potentials", "space_group": "R-3", "cell": {"a": 6.088, "c": 14.62}, "sites": [["Sr", "6c", 0, 0, 0.2382], ["Bi", "3a", 0, 0, 0], ["Bi", "3b", 0, 0, 0.5], ["O", "18f", 0.0251, 0.4203, 0.7508]]}}, "values": {"formation_energy_eV_per_atom": -1.973, "energy_above_hull_meV_per_atom": 23, "cohesive_energy_eV_per_atom": 4.49, "band_gap_eV": 0.86, "gap_is_direct": false, "least_direct_gap_eV": 1.51, "density_g_per_cm3": 7.3, "volume_Å3_per_atom": 15.67, "magnetic_order": "none", "formation_energy_with_spin_orbit_eV_per_atom": -1.875, "band_gap_with_spin_orbit_eV": 0.78, "least_direct_gap_with_spin_orbit_eV": 1.45, "dimensions_of_bonding": 3, "is_polar": false, "nearest_neighbours_Å": {"Bi–O": 2.12, "Sr–O": 2.49}, "neighbours": {"Sr": "9 O (3 at 2.49, 3 at 2.82 and 3 at 3.28 Å) [3 more O at 3.63 Å]", "Bi1": "6 O at 2.12 Å [BiO₆ octahedron]", "Bi2": "6 O at 2.31 Å [BiO₆ octahedron, angles 84 to 96°]", "O": "2 Bi at 2.12 and 2.31 Å and 3 Sr (1 at 2.49, 1 at 2.82 and 1 at 3.28 Å)"}, "shortest_distances_of_other_pairs_Å": {"Sr–Bi": 3.47}, "lowest_mixture_of_other_formulas": [{"formula": "Sr4Bi2O9", "space_group": "P2_1/c", "share_of_atoms": 0.375, "formation_energy_eV_per_atom": -2.206, "structure_is_by_analogy": true}, {"formula": "SrBi2O4", "space_group": "C2/m", "share_of_atoms": 0.35, "formation_energy_eV_per_atom": -1.855, "structure_is_from": "the Materials Project"}, {"formula": "Sr2Bi2O7", "space_group": "Imma", "share_of_atoms": 0.275, "formation_energy_eV_per_atom": -1.875, "structure_is_by_analogy": true}], "energy_above_that_mixture_meV_per_atom": 19}, "measured": ["Measured on SrBiO3 (P21/c): volume 15.38 Å³/atom (diffraction)."], "notes_on_the_results": {"notes": ["Through its 9 O, Sr shares faces with 2 Bi, edges with 6 Sr and 6 Bi, and corners with 6 Sr. Through its 6 O, each Bi shares faces with 2 Sr, edges with 6 Sr, and corners with 6 Bi (Bi–O–Bi 150°).", "The crystal lies 23 meV per atom above another structure of this formula, a measured one (COD 1008815) in space group P2_1/c. That structure has a formation energy of −1.995 eV per atom and 15.5 Å³ per atom, and is listed with 20 atoms in its primitive cell. On its own mesh of k-points, that structure's gap is 0.8 eV in r²SCAN (a full calculation, which looks between those k-points, may find it up to 1 eV narrower, or closed).", "The relaxed crystal is itself among the listed phases, one built by analogy with a form of BaBiO₃.", "No moments survive from a start with parallel spins.", "The band gap is indirect, from a point near k = (0.67, −0.5, 0.67) to the zone-boundary point k = (0.5, 0, 0.5). The least direct gap lies at the zone-boundary point k = (0.5, 0, 0.5). Here k is in the reciprocal axes of the conventional cell.", "At its size, the gap in r²SCAN is typically 20 to 40% too narrow, by our tests, and can be under half the real one."]}, "run_times": {"relaxation_and_ground_state": ["The learned potential PET-MAD, first guess at the structure, which DFT may not use (10 atoms): 12 s on 4 vCPUs (AMD EPYC).", "r²SCAN single point, 3 runs (10 atoms): from 6 s (4×4×4 k-mesh) to 10 s (6×6×6 k-mesh) on 4 vCPUs (AMD EPYC), summing to 25 s.", "r²SCAN relaxation (10 atoms, 5×5×5 k-mesh, 6 steps): 6 s on 16 vCPUs (AMD EPYC).", "r²SCAN single point with band energies (10 atoms, 5×5×5 k-mesh, bands at 146 k-points): 9 s on 16 vCPUs (AMD EPYC).", "r²SCAN single point with band energies (10 atoms, 5×5×5 k-mesh, bands at 52 k-points): 11 s on 4 vCPUs (AMD EPYC).", "r²SCAN+SOC single point with band energies (10 atoms, 4×4×4 k-mesh, bands at 11 k-points): 6 s on 16 vCPUs (AMD EPYC).", "Together these used 8.8 vCPU-minutes."]}}